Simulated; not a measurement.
{"property": "XPS core-level shifts at a defect", "host": "zinc-blende GaAs", "formula": "GaAs", "space_group": "F-43m", "defect": "Hg on a site of Ga", "symbol": "Hg_Ga(-1)", "charge": -1, "series": ["Core-level shifts of the host's atoms around a guest on a site of Ga in zinc-blende GaAs"], "method": "Every value is calculated by DFT, and not measured, in the plane-wave PAW program VASP 6.6.1. The cell has 216 sites, on a lattice from r²SCAN in our DFT code, with one mean-value k-point, a cutoff of 410 eV, a finer grid for the density than usual and the PAW files As_GW, Ga_GW and Hg. The Ga that gets a hole has Ga_d_GW instead, whose d shell is in the valence, both with the hole and without, but not in the relaxation or the table of atoms. The start is the lowest state of this charge in an earlier search of many sites, shapes and spins, in r²SCAN and HSE06. Its relaxation is in the meta-GGA r²SCAN, as a closed shell. That state's bonds, charges and core levels are used to choose at most three atoms, within 5.5 Å of the defect. On that structure, r²SCAN, the screened hybrid HSE06 and the GGA PBEsol give each one's binding energy as the difference of two total energies (ΔSCF), without and with a whole core hole. Its electron leaves the cell, the valence electrons relax, and the atoms and the other core electrons are held. The hole has no spin, and there is no spin–orbit coupling. Such an energy holds a constant of the PAW file, so only its shift is given, from a reference in the same supercell. Our own code aligns each cell with the perfect one by its far atoms' core levels, and takes out the potential of a charged defect's images, as Kumagai and Oba's point charges (Phys. Rev. B 89, 195205) in the crystal's calculated static permittivity. Bader charges are from critic2, with the smooth valence density summed in the whole density's basins, so they can differ from all-electron ones. The warm-ups start from neutral atoms' density, which in a charged cell draws a harmless warning from VASP's mixer (BRMIX).", "definitions": "A positive shift is to a higher binding energy. It's that between two peaks of one sample, with one Fermi level, in the limit of few defects. A defect that moves the Fermi level also moves all the peaks together, which isn't counted. A charged defect's own potential is counted, with no screening by free carriers or by a nearby defect of the other sign. The initial-state part is from the Kohn–Sham core level in the ground state, and the screening part is the rest, which is negative where the electrons screen the hole better than at the reference. The final state is the one that an SCF with a closed shell reached, and there are no satellites, widths or intensities. Few atoms lie beside a dilute defect, so a shift doesn't show that its peak could be seen. A small v is a vacancy.", "lab_check": "This method missed its lab check, whose mark was a mean miss of 25%. On 36 shifts of a host's atom with one or two known bonds changed, r²SCAN's mean miss was 0.63 eV, or 56% of the measured shifts' mean size (59% in HSE06 and 52% in PBEsol). Of the 34 that were measured at 0.3 eV or more, it gave 33 the right sign and 1 almost no shift, but it gave the smaller shift of Si–H in silicon the wrong sign. All are lines of O, C, Si, Ge or As, so no metal's line was checked, and none was measured at a lone defect in a bulk crystal. They are of the same bond at a surface, at an interface or in a film, where its strain, screening and charge differ. Our shift was too large in 13 of the 14 where our defect was charged (mostly O–H), and too small in 15 of the 22 where it was neutral. On 6 shifts between two forms of a guest, mostly in heavily doped or implanted samples, r²SCAN's mean miss was 2.55 eV (89%), with every sign right. Most of that miss is from two shifts in SiO₂ between forms of opposite charge, which it made about 2.5 times too large.", "known_error": "In our tests in r²SCAN, a cell about twice as large moved 35 shifts at 16 charged defects by a mean 0.02 eV (1.5% of their mean size) and at most 0.08, and 12 shifts at 6 neutral ones by a mean 0.04 eV (6%) and at most 0.15, at a deep defect in silicon. A cutoff of 600 eV with harder PAW files for the light elements moved 20 shifts by a mean 0.01 eV (0.7%). Like atoms' core levels in the perfect cells differ by up to 0.04 eV, and mostly by under 0.01, so a shift of under 0.1 eV means little. Searching 47 defects again, with three times the random moves, found a state that was over 0.1 eV lower at 5 of their 154 stable charges (3%), all in oxides.", "notes": ["Hg's own line isn't given, as this defect is the reference for Hg's other forms in this crystal.", "With one k-point, atoms that should be alike beside a deep defect in silicon can differ in their places and shifts, and the most shifted of them is the one given. This host's narrow gap probably gives it the same error.", "This PAW file for As freezes the shallow 3d shell that holds the hole, which can put its shifts off, above all beside O or F. "], "lines": [{"line": "As 3d", "atom": "As5", "which": "the As whose bonds the defect changes most, or one of several such, which is on or near a site of its own, 2.6 Å from the nearest part of the defect", "neighbours_in_r²SCAN": "3 Ga at 2.41 Å and 1 Hg at 2.59 Å", "Bader_charge_in_r²SCAN_e": -0.57, "against": "the line of As in the perfect crystal", "shift_eV": {"r²SCAN": -0.55, "HSE06": -0.56, "PBEsol": -0.5}, "agreement_between_methods": "The three methods agree on the sign. They span 0.06 eV, or 11% of their mean size.", "parts_in_r²SCAN_eV": {"initial_state": -0.52, "screening": -0.03}, "alignment_and_images_included_in_r²SCAN_eV": -0.17, "reference_sites_in_r²SCAN": [{"neighbours": "4 Ga at 2.45 Å", "Bader_charge_e": -0.67}]}, {"line": "Ga 2p", "atom": "Ga17", "which": "of the Ga at and around the defect, the one with the largest initial-state shift, which is on or near a site of its own, 4.0 Å from the nearest part of the defect", "neighbours_in_r²SCAN": "4 As at 2.41 to 2.46 Å", "Bader_charge_in_r²SCAN_e": 0.67, "against": "the line of Ga in the perfect crystal", "shift_eV": {"r²SCAN": -0.29, "HSE06": -0.29, "PBEsol": -0.27}, "agreement_between_methods": "The three methods agree on the sign. They span 0.02 eV, or 7% of their mean size.", "parts_in_r²SCAN_eV": {"initial_state": -0.28, "screening": -0.01}, "alignment_and_images_included_in_r²SCAN_eV": -0.17, "reference_sites_in_r²SCAN": [{"neighbours": "4 As at 2.45 Å", "Bader_charge_e": 0.67}]}], "structure_in_r²SCAN": {"shape": "One Hg lies on a 4-fold site of Ga, with 4 As at 2.58 to 2.59 Å.", "largest_force_eV_per_Å": 0.01, "triplet_above_the_closed_shell_at_this_structure_and_k_point_eV": 1.48, "nearest_and_most_shifted_atoms": {"columns": "atom, x, y and z (Å from the defect's middle), Bader charge (e), and initial-state shift (eV; As 3d and Ga 2p) from its own site in the perfect crystal, or for one of the defect's own atoms from its reference. The initial-state shifts of Ga are rough here, with the d shell frozen, which has moved them by up to 0.6 eV, or more than their size", "rows": ["Hg1 0.000 0.000 0.000 +0.07 –", "As2 -1.490 1.490 -1.493 -0.57 -0.50", "As3 1.496 1.487 1.493 -0.57 -0.52", "As4 -1.487 -1.495 1.494 -0.57 -0.52", "As5 1.495 -1.495 -1.488 -0.57 -0.52", "Ga6 -2.845 2.844 -0.023 +0.67 -0.31", "Ga7 -0.021 2.845 -2.847 +0.67 -0.31", "Ga8 -2.845 0.021 -2.847 +0.67 -0.31", "Ga9 0.034 2.845 2.852 +0.67 -0.31", "Ga10 -2.844 -0.033 2.853 +0.67 -0.31", "Ga11 2.855 2.844 0.031 +0.67 -0.31", "Ga12 -2.845 -2.855 0.032 +0.67 -0.31", "Ga13 0.033 -2.855 -2.846 +0.67 -0.31", "Ga14 2.855 -0.034 -2.847 +0.67 -0.31", "Ga15 -0.022 -2.852 2.851 +0.67 -0.31", "Ga16 2.853 0.022 2.851 +0.67 -0.31", "Ga17 2.853 -2.853 -0.025 +0.67 -0.31"]}, "primitive_cell_Å": ["2.8340 -2.8341 0.0000", "-2.8340 0.0000 -2.8340", "2.8340 2.8341 0.0000"], "supercell_matrix": [[3, 6, 3], [3, 0, 3], [3, 0, -3]], "nearest_image_Å": 17}, "run_times": ["r²SCAN relaxation in VASP, with core levels and a triplet's single point (216 atoms): 1,113 s on 16 vCPUs (Intel Xeon).", "r²SCAN relaxation of the perfect cell in VASP, with core levels (216 atoms): 655 s on 16 vCPUs (AMD EPYC).", "r²SCAN single point in VASP, and its Bader charges in critic2, 2 runs (216 atoms): 786 to 976 s each on 16 vCPUs (AMD EPYC, Intel Xeon).", "r²SCAN single points without a core hole and with each, in VASP, from a semilocal warm-up, 4 runs (216 atoms): 630 to 1,392 s each on 16 vCPUs (AMD EPYC).", "HSE06 single point without a core hole, in VASP, from a semilocal warm-up, 4 runs (216 atoms): 1,531 to 2,547 s each on 16 vCPUs (AMD EPYC, Intel Xeon).", "HSE06 single point with a core hole, in VASP, from a semilocal warm-up, 4 runs (216 atoms): 1,613 to 2,700 s each on 16 vCPUs (AMD EPYC, Intel Xeon).", "PBEsol single points without a core hole and with each, in VASP, from a semilocal warm-up, 4 runs (216 atoms): 468 to 663 s each on 16 vCPUs (AMD EPYC, Intel Xeon).", "PBEsol single point without a core hole, in VASP, from a semilocal warm-up (216 atoms): 140 s on 16 vCPUs (Intel Xeon)."]}